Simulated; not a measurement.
{"formula": "BiSnF7", "space_group": "P2_1/c", "property": "electric field gradients and quadrupole couplings", "method": {"name": "r²SCAN", "program": "dft", "known_error": "In our tests on 74 crystals, 83 quadrupole couplings of various elements lay typically 10% from the measured ones, and within 25% four times in five, though small ones can be far off."}, "notes": ["The gradients are for atoms at rest. Vzz is the tensor's principal value of largest size. A coupling is the size of eQVzz/h, for the isotope's tabulated quadrupole moment Q (Stone, IAEA, INDC(NDS)-0833, 2021, and for Bi arXiv:2503.19488). A site's number counts its element's sites in the structure's order. The gradients are calculated with harder PAW data than usual, which can change the gradients at elements other than Bi by about a tenth.", "Spin–orbit coupling is left out, which can move the gradients at and beside Bi and Sn. In our tests it moved some heavy elements' by next to nothing, and Bi's in Bi₂Se₃ by over half.", "The remaining notes are on the crystal's structure and ground state.", "Without spin–orbit coupling, the gap in r²SCAN of a compound of Pb, Bi or Po can be far wider than the real one, as it is in PbTe and Bi₂Te₃.", "With spin–orbit coupling a gap in r²SCAN is usually too narrow, so it needn't be nearer the real one than the gap without."], "caution": "The crystal's structure or ground state is in some doubt; see the notes after the results.", "values": {"sites": {"Bi": {"Vzz_1e21_V_per_m2": -11.9, "asymmetry": 0.68, "Vzz_axis": "at 30° to its shortest bond (to F)", "isotope": "209Bi", "quadrupole_coupling_size_MHz": 122, "highest_NQR_line_MHz": 19.5}, "Sn": {"Vzz_1e21_V_per_m2": -1.22, "asymmetry": 0.59}, "F1": {"Vzz_1e21_V_per_m2": 13.1, "asymmetry": 0.19}, "F2": {"Vzz_1e21_V_per_m2": 10.4, "asymmetry": 0.33}, "F3": {"Vzz_1e21_V_per_m2": 13.9, "asymmetry": 0.03}, "F4": {"Vzz_1e21_V_per_m2": 13.6, "asymmetry": 0.13}, "F5": {"Vzz_1e21_V_per_m2": 13.0, "asymmetry": 0.13}, "F6": {"Vzz_1e21_V_per_m2": 13.8, "asymmetry": 0.11}, "F7": {"Vzz_1e21_V_per_m2": 14.4, "asymmetry": 0.04}}}, "structure": {"cell": {"a": 9.154, "b": 5.619, "c": 12.293, "beta": 118.03}, "sites": [["Bi", "4e", 0.1849, 0.24, 0.2628], ["Sn", "4e", 0.2719, 0.7429, 0.0413], ["F", "4e", 0.0273, 0.7424, 0.9449], ["F", "4e", 0.0329, 0.5982, 0.7303], ["F", "4e", 0.2517, 0.5571, 0.1703], ["F", "4e", 0.2696, 0.0305, 0.1321], ["F", "4e", 0.2725, 0.0578, 0.457], ["F", "4e", 0.2887, 0.5628, 0.4143], ["F", "4e", 0.4867, 0.2222, 0.3636]], "relaxed_in": "r²SCAN", "starting_structure": "a guess, made by putting other elements into another crystal's structure, and relaxing or resizing it with learned potentials"}, "ground_state": {"method": "r²SCAN", "program": "dft", "energy_above_hull_meV_per_atom": 0, "magnetic_order": "none"}, "notes_on_the_results": {"notes": ["By Löwdin's projections, Bi's p orbital along the axis of Vzz holds 0.40 electrons, and the two across it 0.38 each on average. These counts move charge from anions to cations, so they compare only between sites with like neighbours, and to about 0.03 electron. In our tests an imbalance of under 0.2 electron followed the gradient poorly.", "The remaining notes are on the crystal's structure and ground state.", "The ground state's band edges weren't searched for again with spin–orbit coupling, so its gap with that may be too wide."]}, "run_times": {"this_property": ["r²SCAN single point with electric field gradients (36 atoms, 72 k-points, 800 eV cutoff): 47 s on 16 vCPUs (AMD EPYC).", "r²SCAN single point (36 atoms, 72 k-points): 26 s on 16 vCPUs (AMD EPYC).", "Together these used 19 vCPU-minutes."]}}